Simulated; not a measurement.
{"formula": "MgCuGa", "space_group": "Pnma", "property": "electric field gradients and quadrupole couplings", "method": {"name": "r²SCAN", "program": "dft", "known_error": "In our tests on 74 crystals, 83 quadrupole couplings of various elements lay typically 10% from the measured ones, and within 25% four times in five, though small ones can be far off."}, "notes": ["The gradients are for atoms at rest. Vzz is the tensor's principal value of largest size. A coupling is the size of eQVzz/h, for the isotope's tabulated quadrupole moment Q (Stone, IAEA, INDC(NDS)-0833, 2021)."], "caution": "Some of these results are doubtful; see the notes after them.", "values": {"sites": {"Mg": {"Vzz_1e21_V_per_m2": 0.86, "asymmetry": 0.37, "isotope": "25Mg", "quadrupole_coupling_size_MHz": 4.14, "highest_NQR_line_MHz": 1.21}, "Cu": {"Vzz_1e21_V_per_m2": 2.98, "asymmetry": 0.53, "Vzz_axis": "at 83° to its shortest bond (to Ga)", "isotope": "63Cu", "quadrupole_coupling_size_MHz": 15.8, "highest_NQR_line_MHz": 8.28}, "Ga": {"Vzz_1e21_V_per_m2": -4.15, "asymmetry": 0.25, "isotope": "69Ga", "quadrupole_coupling_size_MHz": 17.2, "highest_NQR_line_MHz": 8.67}}}, "structure": {"cell": {"a": 6.292, "b": 3.97, "c": 7.6}, "sites": [["Mg", "4c", -0.0262, 0.25, 0.1743], ["Cu", "4c", 0.2242, 0.25, 0.6436], ["Ga", "4c", 0.3438, 0.25, 0.9515]], "relaxed_in": "r²SCAN", "starting_structure": "a calculated one from the Open Quantum Materials Database"}, "ground_state": {"method": "r²SCAN", "program": "dft", "energy_above_hull_meV_per_atom": 38, "magnetic_order": "none"}, "notes_on_the_results": {"notes": ["By Löwdin's projections, Cu's d orbitals hold 9.77 electrons, and dxy + dx²−y² − (dxz + dyz)/2 − dz² is −0.03, with z along the axis of Vzz. These counts move charge from anions to cations, so they compare only between sites with like neighbours, and to about 0.03 electron. A positive imbalance makes Vzz more positive, but uneven p orbitals, which aren't counted, often outweigh it.", "At Mg and Ga, a coarser mesh of k-points may change the gradient by up to a quarter, or by 0.04 × 10²¹ V/m² where it is small.", "The remaining notes are on the crystal's structure and ground state.", "The crystal's relaxation moved far from the starting structure.", "The crystal lies 38 meV per atom above another structure of this formula, one from our own calculations in space group Cmcm."]}, "run_times": {"this_property": ["r²SCAN single point with electric field gradients, 2 runs (12 atoms): 19 s (480 k-points) and 26 s (924 k-points) on 16 vCPUs (Intel Xeon).", "r²SCAN single point (12 atoms, 480 k-points): 25 s on 16 vCPUs (Intel Xeon).", "Together these used 19 vCPU-minutes."]}}